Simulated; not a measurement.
{"formula": "CeOs4P12", "space_group": "Im-3", "property": "relaxed structure and ground state", "method": {"name": "r²SCAN", "program": "dft", "spin_orbit_shift_from": {"band gap": "r²SCAN+SOC", "formation energy": "r²SCAN+SOC"}, "in_general": "The crystal is relaxed with density functional theory in a plane-wave PAW code, using r²SCAN, a meta-GGA functional, with spin. DFT starts from a learned potential's guess (PET-MAD or PET-OMat) where that lies near the starting structure, and from the starting structure too where the guess goes far. A few collinear magnetic orders are tried wherever a moment survives, and the relaxation keeps the starting symmetry unless such an order lowers it. All this is at 0 K, for perfectly ordered crystals, without zero-point energy, spin–orbit coupling, a Hubbard U or long-range dispersion forces.", "caveats": ["The edges weren't searched for, so the gap with spin–orbit coupling may be narrower."]}, "notes": ["r²SCAN leaves the 4f electron of trivalent Ce at the Fermi level, which can make an insulator a metal. A partly filled 4f shell has several states in r²SCAN, and a calculation can end in one that is up to 0.1 eV per atom above the lowest."], "values": {"volume_Å3_per_atom": 15.57, "density_g_per_cm3": 7.98, "formation_energy_eV_per_atom": -0.717, "cohesive_energy_eV_per_atom": 5.25, "band_gap_eV": 0.2, "least_direct_gap_eV": 0.27, "formation_energy_with_spin_orbit_eV_per_atom": -0.707, "band_gap_with_spin_orbit_eV": 0.15, "magnetic_order": "antiferromagnetic", "net_spin_moment_μB_per_formula_unit": 0.0, "largest_atomic_spin_moment_μB": 0.56}, "structure": {"cell": {"a": 8.09}, "sites": [["Ce", "2a", 0, 0, 0], ["Os", "8c", 0.25, 0.25, 0.25], ["P", "24g", 0, 0.1432, 0.3557]], "relaxed_in": "r²SCAN", "starting_structure": "a calculated one from the Materials Project", "before_relaxation": {"space_group": "Im-3", "cell": {"a": 8.084}, "sites": [["Ce", "2a", 0, 0, 0], ["Os", "8c", 0.25, 0.25, 0.25], ["P", "24g", 0, 0.143, 0.3555]]}}, "notes_on_the_results": {"notes": ["Relaxed CeOs₄P₁₂: space group Im-3, 17 atoms in the primitive cell, 15.57 Å³ per atom, 7.98 g/cm³", "Neighbours: Ce has 12 P at 3.10 Å and 8 Os at 3.50 Å. Os has 6 P at 2.36 Å and 2 Ce at 3.50 Å [OsP₆ octahedron, angles 83 to 97°]. P has 2 P at 2.32 and 2.33 Å, 2 Os at 2.36 Å and 1 Ce at 3.10 Å.", "Formation energy: −0.717 eV per atom, from fcc Ce (space group Fm-3m), hcp Os (space group P6_3/mmc) and black P (space group Cmce; measured enthalpies usually start from red P or else from white P, which lies higher).", "Magnetism: antiferromagnetic, with no net moment. Spins are opposed in all of the Ce–Ce pairs at 7.01 Å and in none at 8.09 Å. The spins form alternating (100) layers, 4.0 Å apart. The moments within atomic spheres, whose radii are about 0.4 of each atom's shortest bond and so grow with it, are Ce ±0.56 μB.", "This is the lowest state found from six collinear starts. On the structure relaxed from parallel spins, rougher runs with fewer k-points give the states these energies in meV per Ce, by the share of Ce–Ce pairs that are opposed: this order (all at 7.01 Å), −18.6; half at 7.01 Å, −9.6; no moments, 0. With each relaxed and with the full k-points, this state lies 19.2 meV per Ce below the state without moments.", "Band gap (r²SCAN): 0.20 eV, indirect. The least direct gap is 0.27 eV. That is in the zone of the magnetic cell, which is twice as large as the crystal's primitive cell and folds its bands.", "Band gap in r²SCAN, with spin–orbit coupling: 0.15 eV, against 0.20 eV without it. The edges weren't searched for, so the gap with it may be narrower. That change is small, as is the mean one in the direct gaps, so these bands are taken not to be inverted by it.", "Spin moments in μB with the coupling (and without it, on the same k-mesh), given without their signs, and started from the ground state's own along c: Ce 0.47 (0.56). Orbital moments aren't counted.", "In r²SCAN the coupling raises the formation energy by 0.010 eV per atom, to −0.707."]}, "run_times": {"this_calculation": ["r²SCAN single point, 10 runs: from 9 s (17 atoms, 4×4×4 k-mesh, light settings) to 83 s (17 atoms, 32 k-points, spin-polarised) on 4 vCPUs (AMD EPYC), summing to 5.5 min.", "r²SCAN single point, 4 runs (spin-polarised): from 23 s (34 atoms, 108 k-points) to 74 s (17 atoms, 7×7×7 k-mesh) on 16 vCPUs (AMD EPYC), summing to 2.6 min.", "r²SCAN relaxation, 4 runs: from 17 s (17 atoms, 5×5×5 k-mesh, 5 steps) to 72 s (17 atoms, 6×6×6 k-mesh, spin-polarised, 5 steps) on 16 vCPUs (AMD EPYC), summing to 3.5 min.", "r²SCAN single point with band energies, 2 runs (34 atoms, 108 k-points, spin-polarised): 42 s (bands at 32 k-points) and 47 s (bands at 23 k-points) on 16 vCPUs (AMD EPYC).", "r²SCAN+SOC single point with band energies (34 atoms, 3×3×3 k-mesh, bands at 10 k-points): 26 min on 16 vCPUs (AMD EPYC).", "Together these used 9.3 vCPU-hours."]}}